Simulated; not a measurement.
{"series": "Capture at the levels of Fe_Ga–Li_Ga in β-Ga₂O₃", "what_changes": "the charge", "about": "These values are gathered from the members' own records, and the series may have further members that aren't given here. A pair of members is compared in the methods that have both. The methods disagree on it if two put it in opposite orders, each by more than any stated margin, and it's otherwise too close to tell if one is within that margin. Signs are counted likewise. A percentage is null where the mean size is within the margin. Agreement between methods doesn't show that they're right.", "quantities": [{"quantity": "the level above the valence band, in eV", "methods_and_checks": ["DFT, in supercells of 120 to 224 sites, with the screened hybrid HSE06, r²SCAN with 1/ε∞ of exact exchange (DD-r²SCAN), the middle-range hybrid HISS and plain r²SCAN. Each has its own band edges and its own curves, along the line between the two charges' minima. A small v is a vacancy. HSE06's levels passed their lab check, missing 55 measured ones, mostly in Si, Ge and GaN, by 0.13 eV on average (10% of the gap), while HISS's and r²SCAN's failed it. HSE06's differences within a host missed by 0.14 eV, nearly their own mean size, its only three in oxides were about 0.4 eV too shallow, and no gate oxide or silicon nitride was checked."], "members": [{"member": "(+2/+1)", "note": "It lies on site 1 of Ga's 2 kinds (4 O at a mean 1.84 Å in the crystal) and site 2 of Ga's 2 kinds (6 O at a mean 2.00 Å in the crystal). Its own record has further notes.", "HSE06": 0.4, "DD-r²SCAN": 0.61, "HISS": 0.69, "r²SCAN": 0.3}, {"member": "(+1/0)", "note": "It lies on site 1 of Ga's 2 kinds (4 O at a mean 1.84 Å in the crystal) and site 2 of Ga's 2 kinds (6 O at a mean 2.00 Å in the crystal). Its own record has further notes.", "HSE06": 1.07, "HISS": 1.68, "r²SCAN": 0.33}, {"member": "(0/-1)", "note": "It lies on site 1 of Ga's 2 kinds (4 O at a mean 1.84 Å in the crystal) and site 2 of Ga's 2 kinds (6 O at a mean 2.00 Å in the crystal). Its own record has further notes.", "HSE06": 1.33, "HISS": 1.95}, {"member": "(-1/-2)", "note": "It lies on site 2 of Ga's 2 kinds (6 O at a mean 2.00 Å in the crystal) and site 2 of Ga's 2 kinds (6 O at a mean 2.00 Å in the crystal). Its own record has further notes.", "HSE06": 1.75, "DD-r²SCAN": 2.01, "HISS": 1.91, "r²SCAN": 1.55}]}, {"quantity": "the mean of the two charges' relaxation energies, in eV", "methods_and_checks": ["DFT, in supercells of 120 to 224 sites, with the screened hybrid HSE06, r²SCAN with 1/ε∞ of exact exchange (DD-r²SCAN), the middle-range hybrid HISS and plain r²SCAN. Each has its own band edges and its own curves, along the line between the two charges' minima. A small v is a vacancy. These missed their lab check: 20 in HSE06, mostly in GaN, were too large by 0.17 eV on average (53% of their mean), as an offset and not a factor, though changes within a host were good to 28%."], "members": [{"member": "(+2/+1)", "note": "It lies on site 1 of Ga's 2 kinds (4 O at a mean 1.84 Å in the crystal) and site 2 of Ga's 2 kinds (6 O at a mean 2.00 Å in the crystal). Its own record has further notes. r²SCAN's rests on an extended curve.", "HISS": 1.24, "r²SCAN": 0.92}, {"member": "(+1/0)", "note": "It lies on site 1 of Ga's 2 kinds (4 O at a mean 1.84 Å in the crystal) and site 2 of Ga's 2 kinds (6 O at a mean 2.00 Å in the crystal). Its own record has further notes. HISS's and r²SCAN's rest on an extended curve. In HISS Fe_Ga–Li_Ga(0) changes its electronic state on the way to the conduction band, probably as its remaining hole hops to the carrier's atom.", "HSE06": 1.19, "HISS": 1.44, "r²SCAN": 0.79}, {"member": "(0/-1)", "note": "It lies on site 1 of Ga's 2 kinds (4 O at a mean 1.84 Å in the crystal) and site 2 of Ga's 2 kinds (6 O at a mean 2.00 Å in the crystal). Its own record has further notes. r²SCAN's rests on an extended curve. In HSE06, HISS and r²SCAN Fe_Ga–Li_Ga(-1) changes its electronic state on the way to the conduction band, probably as its remaining hole hops to the carrier's atom.", "HSE06": 1.2, "HISS": 1.43, "r²SCAN": 1.03}, {"member": "(-1/-2)", "note": "It lies on site 2 of Ga's 2 kinds (6 O at a mean 2.00 Å in the crystal) and site 2 of Ga's 2 kinds (6 O at a mean 2.00 Å in the crystal). Its own record has further notes.", "HSE06": 1.09, "DD-r²SCAN": 1.02, "HISS": 1.16, "r²SCAN": 0.98}]}, {"quantity": "the classical barrier to capturing an electron, in eV, where the level is in the gap and the curves give one under 2.5", "methods_and_checks": ["DFT, in supercells of 120 to 224 sites, with the screened hybrid HSE06, r²SCAN with 1/ε∞ of exact exchange (DD-r²SCAN), the middle-range hybrid HISS and plain r²SCAN. Each has its own band edges and its own curves, along the line between the two charges' minima. A small v is a vacancy. These missed their lab check: half of 16 in HSE06 were 0.12 to 2.3 eV where the measured activation energy is under 0.09, so a high one doesn't show that the real capture is slow."], "members": [{"member": "(+2/+1)", "note": "It lies on site 1 of Ga's 2 kinds (4 O at a mean 1.84 Å in the crystal) and site 2 of Ga's 2 kinds (6 O at a mean 2.00 Å in the crystal). Its own record has further notes. HSE06's, HISS's and r²SCAN's rest on an extended curve."}, {"member": "(+1/0)", "note": "It lies on site 1 of Ga's 2 kinds (4 O at a mean 1.84 Å in the crystal) and site 2 of Ga's 2 kinds (6 O at a mean 2.00 Å in the crystal). Its own record has further notes. HSE06's and HISS's rest on an extended curve. In HISS Fe_Ga–Li_Ga(0) changes its electronic state on the way to the conduction band, probably as its remaining hole hops to the carrier's atom."}, {"member": "(0/-1)", "note": "It lies on site 1 of Ga's 2 kinds (4 O at a mean 1.84 Å in the crystal) and site 2 of Ga's 2 kinds (6 O at a mean 2.00 Å in the crystal). Its own record has further notes. HSE06's and HISS's rest on an extended curve. In HSE06 and HISS Fe_Ga–Li_Ga(-1) changes its electronic state on the way to the conduction band, probably as its remaining hole hops to the carrier's atom."}, {"member": "(-1/-2)", "note": "It lies on site 2 of Ga's 2 kinds (6 O at a mean 2.00 Å in the crystal) and site 2 of Ga's 2 kinds (6 O at a mean 2.00 Å in the crystal). Its own record has further notes.", "r²SCAN": 0.03}]}, {"quantity": "the classical barrier to capturing a hole, in eV, where the level is in the gap and the curves give one under 2.5", "methods_and_checks": ["DFT, in supercells of 120 to 224 sites, with the screened hybrid HSE06, r²SCAN with 1/ε∞ of exact exchange (DD-r²SCAN), the middle-range hybrid HISS and plain r²SCAN. Each has its own band edges and its own curves, along the line between the two charges' minima. A small v is a vacancy. These missed their lab check: half of 16 in HSE06 were 0.12 to 2.3 eV where the measured activation energy is under 0.09, so a high one doesn't show that the real capture is slow."], "members": [{"member": "(+2/+1)", "note": "It lies on site 1 of Ga's 2 kinds (4 O at a mean 1.84 Å in the crystal) and site 2 of Ga's 2 kinds (6 O at a mean 2.00 Å in the crystal). Its own record has further notes. HISS's rests on an extended curve.", "HSE06": 0.09, "DD-r²SCAN": 0.03, "HISS": 0.06}, {"member": "(+1/0)", "note": "It lies on site 1 of Ga's 2 kinds (4 O at a mean 1.84 Å in the crystal) and site 2 of Ga's 2 kinds (6 O at a mean 2.00 Å in the crystal). Its own record has further notes. HISS's and r²SCAN's rest on an extended curve.", "HSE06": 0.0, "HISS": 0.02, "r²SCAN": 0.07}, {"member": "(0/-1)", "note": "It lies on site 1 of Ga's 2 kinds (4 O at a mean 1.84 Å in the crystal) and site 2 of Ga's 2 kinds (6 O at a mean 2.00 Å in the crystal). Its own record has further notes. HSE06's, HISS's and r²SCAN's rest on an extended curve.", "HSE06": 0.01, "HISS": 0.07, "r²SCAN": 0.04}, {"member": "(-1/-2)", "note": "It lies on site 2 of Ga's 2 kinds (6 O at a mean 2.00 Å in the crystal) and site 2 of Ga's 2 kinds (6 O at a mean 2.00 Å in the crystal). Its own record has further notes. HSE06's, DD-r²SCAN's and HISS's rest on an extended curve."}]}]}